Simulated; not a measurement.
{"formula": "SrPtGe2", "space_group": "R-3m", "property": "relaxed structure and formation energy", "method": {"name": "r²SCAN", "program": "our DFT code", "known_error": "On alloys and other crystals with few anions or none in our tests, it missed measured formation enthalpies by 0.05 eV per atom and volumes by 1.5% on average. Its competing phases and elements may have used any of our builds. Put on one zero, their energies agreed within 0.13 meV per atom in nine of ten, but about one magnetic run in fifty ended in another state."}, "notes": ["A learned potential took the relaxation's first steps, and DFT finished it. No distortion of lower symmetry was looked for, except any that an order of spins or orbitals brings, so the crystal may be unstable against one.", "The values with spin–orbit coupling rest on a further run, with no atom moved. All the others leave it out. In our tests on six compounds, our DFT code and VASP differed by 0.01 eV per atom on average in the coupling's effect on the formation energy.", "The hull is built from a list of measured and predicted phases of these elements, in the same method. Most of those were relaxed by a learned potential and then loosely by DFT, which in a few left the potential's cell as it was.", "In our tests the cohesive energies of 22 transition metals missed by 0.4 eV per atom on average, and a compound carries its elements' errors in proportion.", "The states at the Fermi level are averaged over about 0.1 eV.", "The formation energy is relative to fcc Sr (ferromagnetic in r²SCAN, unlike the real metal; the moments lower that metal by about 8 meV per Sr atom), fcc Pt and diamond Ge."], "structure": {"cell": {"a": 4.231, "c": 16.907}, "sites": [["Sr", "3a", 0, 0, 0], ["Pt", "3b", 0, 0, 0.5], ["Ge", "6c", 0, 0, 0.2144]], "relaxed_in": "r²SCAN", "before_relaxation": {"source": "a calculated one from the Alexandria database", "space_group": "R-3m", "cell": {"a": 4.273, "c": 16.982}, "sites": [["Sr", "3a", 0, 0, 0], ["Pt", "3b", 0, 0, 0.5], ["Ge", "6c", 0, 0, 0.2148]]}}, "values": {"formation_energy_eV_per_atom": -0.745, "energy_above_hull_meV_per_atom": 45, "cohesive_energy_eV_per_atom": 4.55, "band_gap_eV": 0.0, "states_at_fermi_level_per_eV_per_atom": 0.3, "unenhanced_sommerfeld_coefficient_mJ_per_K2_per_mol_of_atoms": 0.71, "density_g_per_cm3": 8.13, "volume_Å3_per_atom": 21.84, "magnetic_order": "none", "formation_energy_with_spin_orbit_eV_per_atom": -0.735, "band_gap_with_spin_orbit_eV": 0.0, "states_at_fermi_level_with_spin_orbit_per_eV_per_atom": 0.3, "dimensions_of_bonding": 3, "is_polar": false, "nearest_neighbours_Å": {"Pt–Ge": 2.57, "Sr–Ge": 3.16}, "neighbours": {"Sr": "6 Ge at 3.16 Å [2 more Ge at 3.62 Å]", "Pt": "6 Ge at 2.57 Å", "Ge": "3 Pt at 2.57 Å, 3 Ge at 2.93 Å and 3 Sr at 3.16 Å [1 more Sr at 3.62 Å]"}, "shortest_distances_of_other_pairs_Å": {"Sr–Pt": 3.73}, "lowest_mixture_of_other_formulas": [{"formula": "SrPtGe3", "space_group": "I4mm", "share_of_atoms": 0.625, "formation_energy_eV_per_atom": -0.657, "structure_is_from": "the Materials Project"}, {"formula": "SrPtGe", "space_group": "P2_13", "share_of_atoms": 0.375, "formation_energy_eV_per_atom": -0.996, "structure_is_from": "the Materials Project"}], "energy_above_that_mixture_meV_per_atom": 39}, "notes_on_the_results": {"notes": ["The crystal lies 45 meV per atom above another structure of this formula, one built by analogy with a form of SrNiGe₂, in space group Cmcm. That structure has a formation energy of −0.790 eV per atom and 21.7 Å³ per atom, and is listed with 8 atoms in its primitive cell. On its own mesh of k-points, that structure's gap is zero in r²SCAN.", "No moments survive from a start with parallel spins."]}, "run_times": {"relaxation_and_ground_state": ["The learned potential PET-MAD, first guess at the structure, which DFT may not use (4 atoms): 13 s on 4 vCPUs (Intel Xeon).", "Our DFT code, r²SCAN single point, 3 runs (4 atoms): from 6 s (500 k-points, light settings) to 11 s (108 k-points, spin-polarised) on 4 vCPUs (Intel Xeon), summing to 25 s.", "Our DFT code, r²SCAN relaxation (4 atoms, 500 k-points, 4 steps): 13 s on 4 vCPUs (Intel Xeon).", "Our DFT code, r²SCAN relaxation (4 atoms, 2,560 k-points, 5 steps): 14 s on 16 vCPUs (Intel Xeon).", "Our DFT code, r²SCAN single point with band energies (4 atoms, 675 k-points, bands at 264 k-points): 19 s on 4 vCPUs (Intel Xeon).", "Our DFT code, r²SCAN single point with density of states (4 atoms, 1,568 k-points): 25 s on 4 vCPUs (Intel Xeon).", "Our DFT code, r²SCAN+SOC single point with density of states (4 atoms, 1,568 k-points): 18 s on 16 vCPUs (Intel Xeon).", "Together these used 15 vCPU-minutes."]}}